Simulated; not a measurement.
{"material": "amorphous Zr₀.₆Hf₀.₄O₁.₂₂N₀.₅₂ on 4H-SiC", "family": "amorphous insulators on GaN and silicon carbide", "design": {"channel": "4H-SiC", "host": "Zr", "guest": "Hf", "share": 0.4, "nitrogen": 0.3}, "what": "one periodic stack of amorphous Zr₀.₆Hf₀.₄O₁.₂₂N₀.₅₂ and 4H-SiC(0001), with two interfaces", "formula": "Hf14Zr21C120H24N22O49Si120", "method": "Quenched from the melt with the learned potential PET-MAD, and partly relaxed in r²SCAN with the channel's inner planes held. The barriers use this stack's line-up, HSE06 edges for the channel, and dielectric-dependent PBE0 edges for the vibrating glass. The channel is two mirrored halves, whose backs are capped with hydrogen and face each other across a gap.", "check_against_measurements": {"summary": "Barriers for holes were compared with 18 photoemission values from three groups, mostly of simple oxides on GaN. A change of insulator within one group's values was 0.63 eV off, against 1.03 eV for predicting no change, but among the metal oxides alone it was hardly better than predicting no change. Barriers for electrons failed the same check (1.6 eV off, no better than no change), and oxynitrides, the interface's own dipole and the other properties are unchecked.", "properties": {"barrier for holes": {"bar": "missed, with an error in a change of 0.63 eV, where 0.5 was allowed and predicting no change gives 1.03", "least_change_taken_as_resolved": "0.65 eV"}}, "failed": {"barrier for electrons": "an error in a change of 1.63 eV, against a bar of 0.50 and 1.60 for predicting no change"}}, "known_limit": "Against 12 measured cases on GaN and SiC, ten of this method's conduction edges were within about 0.8 eV, as often high as low. MgO's was about 3 eV too low, and that of an oxide of Al and Ti 1.5 eV too high. So a change in the barrier for electrons between insulators was no better than predicting none.", "caveats": ["By our own rule, a cell is partly crystallised if its cations' strongest Bragg peak is over half a perfect crystal's. Glassy ones have 0.15 to 0.4 of it, and some lie between.", "The hybrid's gaps of these glasses can miss those of real films by about 2 eV either way. Silica's is 9.9 eV against a measured 8.9 (Afanas'ev and Stesmans, 2000), and MgO's barriers on GaN are 2.3 eV for holes and 0.1 for electrons, against a measured 1.2 and 2.8 (Supardan and colleagues, 2019)."], "quench_ps": 13.8, "partly_crystallised": false, "strongest_bragg_peak_of_the_cations": 0.378, "barriers_ev": {"electrons": -0.279, "holes": 1.083}, "r2scan_gap_at_one_k_point_ev": 2.201, "largest_force_left_ev_angstrom": 0.049, "structure_from_learned_potential": {"lattice_angstrom": [[9.228, 5.328, 0.0], [-9.228, 5.328, 0.0], [0.0, 0.0, 44.095]], "sites_fractional": [["Si", 0.0051, 0.5051, 0.6222], ["Si", 0.1657, 0.8375, 0.6226], ["Si", 0.9999, 0.0047, 0.6224], ["Si", 0.1723, 0.3385, 0.6209], ["Si", 0.3326, 0.6732, 0.6209], ["Si", 0.3354, 0.1706, 0.6213], ["Si", 0.4995, 0.505, 0.6205], ["Si", 0.6688, 0.8406, 0.6199], ["Si", 0.5016, 0.006, 0.6216], ["Si", 0.669, 0.3387, 0.6207], ["Si", 0.8319, 0.6719, 0.6234], ["Si", 0.8393, 0.1761, 0.6229], ["C", 0.1662, 0.6723, 0.6069], ["C", 0.333, 0.0029, 0.6077], ["C", 0.1679, 0.1693, 0.6076], ["C", 0.3348, 0.5059, 0.6068], ["C", 0.5011, 0.8388, 0.6072], ["C", 0.5015, 0.3378, 0.6072], ["C", 0.6669, 0.6711, 0.6073], ["C", 0.8361, 0.0073, 0.6074], ["C", 0.6701, 0.1721, 0.6075], ["C", 0.8361, 0.5057, 0.6081], ["C", 0.9991, 0.8372, 0.6083], ["C", 0.0049, 0.3389, 0.6075], ["Si", 0.1661, 0.6676, 0.5644], ["Si", 0.3329, 0.0001, 0.5647], ["Si", 0.1664, 0.1666, 0.5646], ["Si", 0.3333, 0.501, 0.5641], ["Si", 0.5, 0.8343, 0.5643], ["Si", 0.5002, 0.3339, 0.5643], ["Si", 0.667, 0.6673, 0.5644], ["Si", 0.8341, 0.0016, 0.5645], ["Si", 0.6676, 0.1676, 0.5646], ["Si", 0.8342, 0.5013, 0.5649], ["Si", 0.9997, 0.8337, 0.565], ["Si", 0.0006, 0.3342, 0.5646], ["C", 0.1667, 0.5, 0.5502], ["C", 0.3333, 0.8333, 0.5502], ["C", 0.1667, 1.0, 0.5502], ["C", 0.3333, 0.3333, 0.5502], ["C", 0.5, 0.6667, 0.5502], ["C", 0.5, 0.1667, 0.5502], ["C", 0.6667, 0.5, 0.5502], ["C", 0.8333, 0.8333, 0.5502], ["C", 0.6667, 1.0, 0.5502], ["C", 0.8333, 0.3333, 0.5502], ["C", 0.0, 0.6667, 0.5502], ["C", 0.0, 0.1667, 0.5502], ["Si", 0.1667, 0.5, 0.5073], ["Si", 0.3333, 0.8333, 0.5073], ["Si", 0.1667, 1.0, 0.5073], ["Si", 0.3333, 0.3333, 0.5073], ["Si", 0.5, 0.6667, 0.5073], ["Si", 0.5, 0.1667, 0.5073], ["Si", 0.6667, 0.5, 0.5073], ["Si", 0.8333, 0.8333, 0.5073], ["Si", 0.6667, 1.0, 0.5073], ["Si", 0.8333, 0.3333, 0.5073], ["Si", 0.0, 0.6667, 0.5073], ["Si", 0.0, 0.1667, 0.5073], ["C", 0.1667, 0.6667, 0.493], ["C", 0.3333, 0.0, 0.493], ["C", 0.1667, 0.1667, 0.493], ["C", 0.3333, 0.5, 0.493], ["C", 0.5, 0.8333, 0.493], ["C", 0.5, 0.3333, 0.493], ["C", 0.6667, 0.6667, 0.493], ["C", 0.8333, 0.0, 0.493], ["C", 0.6667, 0.1667, 0.493], ["C", 0.8333, 0.5, 0.493], ["C", 0.0, 0.8333, 0.493], ["C", 0.0, 0.3333, 0.493], ["Si", 0.1667, 0.6667, 0.4502], ["Si", 0.3333, 0.0, 0.4502], ["Si", 0.1667, 0.1667, 0.4502], ["Si", 0.3333, 0.5, 0.4502], ["Si", 0.5, 0.8333, 0.4502], ["Si", 0.5, 0.3333, 0.4502], ["Si", 0.6667, 0.6667, 0.4502], ["Si", 0.8333, 0.0, 0.4502], ["Si", 0.6667, 0.1667, 0.4502], ["Si", 0.8333, 0.5, 0.4502], ["Si", 0.0, 0.8333, 0.4502], ["Si", 0.0, 0.3333, 0.4502], ["C", 1.0, 0.5, 0.436], ["C", 0.1667, 0.8333, 0.436], ["C", 0.0, 0.0, 0.436], ["C", 0.1667, 0.3333, 0.436], ["C", 0.3333, 0.6667, 0.436], ["C", 0.3333, 0.1667, 0.436], ["C", 0.5, 0.5, 0.436], ["C", 0.6667, 0.8333, 0.436], ["C", 0.5, 1.0, 0.436], ["C", 0.6667, 0.3333, 0.436], ["C", 0.8333, 0.6667, 0.436], ["C", 0.8333, 0.1667, 0.436], ["Si", 1.0, 0.5, 0.3931], ["Si", 0.1667, 0.8333, 0.3931], ["Si", 0.0, 0.0, 0.3931], ["Si", 0.1667, 0.3333, 0.3931], ["Si", 0.3333, 0.6667, 0.3931], ["Si", 0.3333, 0.1667, 0.3931], ["Si", 0.5, 0.5, 0.3931], ["Si", 0.6667, 0.8333, 0.3931], ["Si", 0.5, 1.0, 0.3931], ["Si", 0.6667, 0.3333, 0.3931], ["Si", 0.8333, 0.6667, 0.3931], ["Si", 0.8333, 0.1667, 0.3931], ["C", 0.1667, 0.6667, 0.3788], ["C", 0.3333, 0.0, 0.3788], ["C", 0.1667, 0.1667, 0.3788], ["C", 0.3333, 0.5, 0.3788], ["C", 0.5, 0.8333, 0.3788], ["C", 0.5, 0.3333, 0.3788], ["C", 0.6667, 0.6667, 0.3788], ["C", 0.8333, 0.0, 0.3788], ["C", 0.6667, 0.1667, 0.3788], ["C", 0.8333, 0.5, 0.3788], ["C", 0.0, 0.8333, 0.3788], ["C", 0.0, 0.3333, 0.3788], ["H", 0.1667, 0.6667, 0.3545], ["H", 0.3333, 0.0, 0.3545], ["H", 0.1667, 0.1667, 0.3545], ["H", 0.3333, 0.5, 0.3545], ["H", 0.5, 0.8333, 0.3545], ["H", 0.5, 0.3333, 0.3545], ["H", 0.6667, 0.6667, 0.3545], ["H", 0.8333, 0.0, 0.3545], ["H", 0.6667, 0.1667, 0.3545], ["H", 0.8333, 0.5, 0.3545], ["H", 0.0, 0.8333, 0.3545], ["H", 0.0, 0.3333, 0.3545], ["Si", 0.0041, 0.4999, 0.9992], ["Si", 0.1659, 0.8275, 0.0018], ["Si", 0.9948, 0.9931, 0.0016], ["Si", 0.165, 0.3316, 0.0006], ["Si", 0.334, 0.6674, 0.9993], ["Si", 0.3279, 0.1591, 0.9974], ["Si", 0.4964, 0.4995, 0.998], ["Si", 0.6671, 0.8334, 0.0012], ["Si", 0.5012, 0.9983, 0.9996], ["Si", 0.6672, 0.3329, 0.9986], ["Si", 0.8341, 0.666, 0.0001], ["Si", 0.8356, 0.1663, 0.9991], ["C", 0.167, 0.6638, 0.015], ["C", 0.3328, 0.998, 0.0135], ["C", 0.1652, 0.163, 0.0132], ["C", 0.3322, 0.4987, 0.0138], ["C", 0.5005, 0.8331, 0.0144], ["C", 0.4959, 0.3298, 0.0122], ["C", 0.6652, 0.664, 0.0137], ["C", 0.8327, 0.9992, 0.0151], ["C", 0.6675, 0.1665, 0.0134], ["C", 0.8348, 0.4987, 0.0132], ["C", 0.9999, 0.8301, 0.0151], ["C", 0.0002, 0.3329, 0.0142], ["Si", 0.1666, 0.6657, 0.0574], ["Si", 0.3337, 0.0004, 0.0569], ["Si", 0.1671, 0.1663, 0.0569], ["Si", 0.3334, 0.4999, 0.0568], ["Si", 0.5, 0.8335, 0.0571], ["Si", 0.4988, 0.3324, 0.0561], ["Si", 0.666, 0.6657, 0.0569], ["Si", 0.833, 0.0001, 0.0575], ["Si", 0.6669, 0.1668, 0.0566], ["Si", 0.8336, 0.4995, 0.0566], ["Si", 0.9996, 0.8324, 0.0576], ["Si", 0.9999, 0.3335, 0.057], ["C", 0.1667, 0.5, 0.0713], ["C", 0.3333, 0.8333, 0.0713], ["C", 0.1667, 1.0, 0.0713], ["C", 0.3333, 0.3333, 0.0713], ["C", 0.5, 0.6667, 0.0713], ["C", 0.5, 0.1667, 0.0713], ["C", 0.6667, 0.5, 0.0713], ["C", 0.8333, 0.8333, 0.0713], ["C", 0.6667, 1.0, 0.0713], ["C", 0.8333, 0.3333, 0.0713], ["C", 0.0, 0.6667, 0.0713], ["C", 0.0, 0.1667, 0.0713], ["Si", 0.1667, 0.5, 0.1142], ["Si", 0.3333, 0.8333, 0.1142], ["Si", 0.1667, 1.0, 0.1142], ["Si", 0.3333, 0.3333, 0.1142], ["Si", 0.5, 0.6667, 0.1142], ["Si", 0.5, 0.1667, 0.1142], ["Si", 0.6667, 0.5, 0.1142], ["Si", 0.8333, 0.8333, 0.1142], ["Si", 0.6667, 1.0, 0.1142], ["Si", 0.8333, 0.3333, 0.1142], ["Si", 0.0, 0.6667, 0.1142], ["Si", 0.0, 0.1667, 0.1142], ["C", 0.1667, 0.6667, 0.1285], ["C", 0.3333, 0.0, 0.1285], ["C", 0.1667, 0.1667, 0.1285], ["C", 0.3333, 0.5, 0.1285], ["C", 0.5, 0.8333, 0.1285], ["C", 0.5, 0.3333, 0.1285], ["C", 0.6667, 0.6667, 0.1285], ["C", 0.8333, 0.0, 0.1285], ["C", 0.6667, 0.1667, 0.1285], ["C", 0.8333, 0.5, 0.1285], ["C", 0.0, 0.8333, 0.1285], ["C", 0.0, 0.3333, 0.1285], ["Si", 0.1667, 0.6667, 0.1713], ["Si", 0.3333, 0.0, 0.1713], ["Si", 0.1667, 0.1667, 0.1713], ["Si", 0.3333, 0.5, 0.1713], ["Si", 0.5, 0.8333, 0.1713], ["Si", 0.5, 0.3333, 0.1713], ["Si", 0.6667, 0.6667, 0.1713], ["Si", 0.8333, 0.0, 0.1713], ["Si", 0.6667, 0.1667, 0.1713], ["Si", 0.8333, 0.5, 0.1713], ["Si", 0.0, 0.8333, 0.1713], ["Si", 0.0, 0.3333, 0.1713], ["C", 1.0, 0.5, 0.1855], ["C", 0.1667, 0.8333, 0.1855], ["C", 0.0, 0.0, 0.1855], ["C", 0.1667, 0.3333, 0.1855], ["C", 0.3333, 0.6667, 0.1855], ["C", 0.3333, 0.1667, 0.1855], ["C", 0.5, 0.5, 0.1855], ["C", 0.6667, 0.8333, 0.1855], ["C", 0.5, 1.0, 0.1855], ["C", 0.6667, 0.3333, 0.1855], ["C", 0.8333, 0.6667, 0.1855], ["C", 0.8333, 0.1667, 0.1855], ["Si", 1.0, 0.5, 0.2284], ["Si", 0.1667, 0.8333, 0.2284], ["Si", 0.0, 0.0, 0.2284], ["Si", 0.1667, 0.3333, 0.2284], ["Si", 0.3333, 0.6667, 0.2284], ["Si", 0.3333, 0.1667, 0.2284], ["Si", 0.5, 0.5, 0.2284], ["Si", 0.6667, 0.8333, 0.2284], ["Si", 0.5, 1.0, 0.2284], ["Si", 0.6667, 0.3333, 0.2284], ["Si", 0.8333, 0.6667, 0.2284], ["Si", 0.8333, 0.1667, 0.2284], ["C", 0.1667, 0.6667, 0.2427], ["C", 0.3333, 0.0, 0.2427], ["C", 0.1667, 0.1667, 0.2427], ["C", 0.3333, 0.5, 0.2427], ["C", 0.5, 0.8333, 0.2427], ["C", 0.5, 0.3333, 0.2427], ["C", 0.6667, 0.6667, 0.2427], ["C", 0.8333, 0.0, 0.2427], ["C", 0.6667, 0.1667, 0.2427], ["C", 0.8333, 0.5, 0.2427], ["C", 0.0, 0.8333, 0.2427], ["C", 0.0, 0.3333, 0.2427], ["H", 0.1667, 0.6667, 0.267], ["H", 0.3333, 0.0, 0.267], ["H", 0.1667, 0.1667, 0.267], ["H", 0.3333, 0.5, 0.267], ["H", 0.5, 0.8333, 0.267], ["H", 0.5, 0.3333, 0.267], ["H", 0.6667, 0.6667, 0.267], ["H", 0.8333, 0.0, 0.267], ["H", 0.6667, 0.1667, 0.267], ["H", 0.8333, 0.5, 0.267], ["H", 0.0, 0.8333, 0.267], ["H", 0.0, 0.3333, 0.267], ["O", 0.9956, 0.0024, 0.6601], ["O", 0.9632, 0.7157, 0.8321], ["N", 0.0582, 0.5061, 0.9014], ["Zr", 0.7874, 0.0155, 0.6901], ["O", 0.3162, 0.1305, 0.7862], ["O", 0.5729, 0.6732, 0.7548], ["Hf", 0.9388, 0.3345, 0.8217], ["O", 0.0776, 0.5358, 0.842], ["O", 0.5754, 0.8531, 0.8464], ["Zr", 0.5031, 0.7111, 0.9312], ["Zr", 0.6773, 0.0492, 0.8748], ["Zr", 0.4945, 0.8396, 0.7405], ["O", 0.9842, 0.993, 0.7805], ["O", 0.0234, 0.5048, 0.9615], ["Zr", 0.3746, 0.328, 0.6901], ["O", 0.7322, 0.3252, 0.7814], ["O", 0.1365, 0.0045, 0.7273], ["O", 0.0098, 0.6875, 0.7078], ["O", 0.5805, 0.4912, 0.7104], ["Hf", 0.7597, 0.1839, 0.7515], ["O", 0.4884, 0.7257, 0.7044], ["O", 0.6757, 0.847, 0.6574], ["N", 0.6611, 0.3385, 0.9594], ["O", 0.4946, 0.3303, 0.9097], ["N", 0.4535, 0.2107, 0.7189], ["Zr", 0.6842, 0.5233, 0.9353], ["Zr", 0.6493, 0.4196, 0.7457], ["N", 0.1871, 0.3316, 0.8998], ["Hf", 0.9877, 0.6173, 0.8748], ["O", 0.6095, 0.6241, 0.9048], ["N", 0.412, 0.7515, 0.7862], ["N", 0.6392, 0.0392, 0.715], ["O", 0.021, 0.0294, 0.9108], ["O", 0.4926, 0.5055, 0.6582], ["O", 0.109, 0.3138, 0.8396], ["N", 0.7419, 0.7535, 0.8097], ["Zr", 0.6585, 0.7393, 0.8646], ["Zr", 0.0073, 0.3343, 0.9314], ["Hf", 0.2053, 0.6982, 0.6904], ["Hf", 0.9614, 0.8993, 0.8235], ["N", 0.6595, 0.8915, 0.9038], ["N", 0.1123, 0.795, 0.9027], ["N", 0.0144, 0.5058, 0.6617], ["O", 0.4995, 0.0051, 0.9623], ["N", 0.8535, 0.186, 0.6619], ["N", 0.3501, 0.6824, 0.899], ["O", 0.6732, 0.8418, 0.9637], ["Zr", 0.7855, 0.8102, 0.7617], ["O", 0.7088, 0.9635, 0.7685], ["O", 0.3175, 0.8571, 0.7242], ["Hf", 0.191, 0.6782, 0.9306], ["O", 0.9314, 0.177, 0.7231], ["O", 0.1501, 0.5224, 0.7141], ["O", 0.6723, 0.3436, 0.6588], ["Zr", 0.008, 0.869, 0.6926], ["O", 0.3216, 0.682, 0.6572], ["Hf", 0.855, 0.5149, 0.6842], ["Zr", 0.0956, 0.1983, 0.7563], ["O", 0.1636, 0.3265, 0.9626], ["O", 0.652, 0.5439, 0.8506], ["O", 0.4479, 0.2591, 0.8412], ["Zr", 0.2268, 0.5122, 0.8717], ["N", 0.8192, 0.6707, 0.6628], ["O", 0.8342, 0.668, 0.9627], ["O", 0.8039, 0.6185, 0.7632], ["Zr", 0.6161, 0.3521, 0.8704], ["O", 0.8662, 0.9082, 0.8617], ["N", 0.3119, 0.1397, 0.9548], ["N", 0.8732, 0.171, 0.9002], ["N", 0.7652, 0.3479, 0.7189], ["O", 0.5045, 0.0209, 0.6582], ["Zr", 0.431, 0.5732, 0.79], ["O", 0.1585, 0.8372, 0.6603], ["N", 0.5177, 0.0506, 0.7703], ["O", 0.5533, 0.4158, 0.7894], ["Hf", 0.8307, 0.0019, 0.9346], ["N", 0.4907, 0.5053, 0.958], ["Zr", 0.3228, 0.3306, 0.9339], ["Hf", 0.5251, 0.1994, 0.8022], ["O", 0.1302, 0.0843, 0.8403], ["O", 0.2073, 0.2945, 0.7157], ["Hf", 0.5168, 0.1656, 0.937], ["O", 0.8378, 0.1377, 0.8401], ["Hf", 0.3271, 0.0382, 0.7456], ["Zr", 0.1174, 0.9391, 0.9342], ["O", 0.9496, 0.2625, 0.7791], ["O", 0.785, 0.395, 0.839], ["Hf", 0.6363, 0.6797, 0.6882], ["O", 0.9793, 0.9695, 0.9645], ["N", 0.2548, 0.36, 0.7809], ["O", 0.7927, 0.5111, 0.8967], ["O", 0.5646, 0.085, 0.8329], ["Hf", 0.5895, 0.1729, 0.6903], ["Zr", 0.7599, 0.5659, 0.811], ["Zr", 0.0172, 0.1471, 0.8734], ["O", 0.3858, 0.5091, 0.8357], ["Hf", 0.5719, 0.9318, 0.8049], ["O", 0.5903, 0.1621, 0.8943], ["Zr", 0.2806, 0.2815, 0.822], ["Zr", 0.0519, 0.3439, 0.6897], ["N", 0.8159, 0.8448, 0.7129], ["O", 0.345, 0.1836, 0.6585], ["N", 0.8502, 0.168, 0.9607], ["O", 0.1908, 0.3416, 0.6584], ["O", 0.1588, 0.817, 0.9643], ["N", 0.338, 0.6787, 0.9612]]}, "structure_after_r2scan": {"lattice_angstrom": [[9.228, 5.328, 0.0], [-9.228, 5.328, 0.0], [0.0, 0.0, 44.095]], "sites_fractional": [["Si", 0.005, 0.5022, 0.6225], ["Si", 0.1662, 0.8353, 0.6222], ["Si", 0.9995, 0.0025, 0.6222], ["Si", 0.1695, 0.3357, 0.6207], ["Si", 0.3327, 0.6706, 0.6207], ["Si", 0.3333, 0.1676, 0.6211], ["Si", 0.4982, 0.501, 0.6211], ["Si", 0.6673, 0.8364, 0.6205], ["Si", 0.4997, 0.0029, 0.6212], ["Si", 0.6681, 0.336, 0.6208], ["Si", 0.8328, 0.6698, 0.6233], ["Si", 0.8349, 0.1725, 0.6232], ["C", 0.1661, 0.6698, 0.607], ["C", 0.3322, 0.0008, 0.6075], ["C", 0.1666, 0.1673, 0.6075], ["C", 0.3342, 0.5032, 0.607], ["C", 0.5011, 0.8365, 0.6072], ["C", 0.5005, 0.3351, 0.6074], ["C", 0.666, 0.6678, 0.6076], ["C", 0.8344, 0.0042, 0.6079], ["C", 0.6678, 0.1695, 0.6074], ["C", 0.8358, 0.5032, 0.6083], ["C", 0.9996, 0.8358, 0.6082], ["C", 0.002, 0.3353, 0.6076], ["Si", 0.166, 0.667, 0.5645], ["Si", 0.3327, 0.9998, 0.5645], ["Si", 0.1662, 0.1661, 0.5645], ["Si", 0.3335, 0.5006, 0.5643], ["Si", 0.5002, 0.8339, 0.5644], ["Si", 0.5001, 0.3335, 0.5644], ["Si", 0.6666, 0.6666, 0.5646], ["Si", 0.8338, 0.0012, 0.5647], ["Si", 0.6673, 0.1671, 0.5645], ["Si", 0.8342, 0.5008, 0.5649], ["Si", 0.9998, 0.8335, 0.5649], ["Si", 1.0, 0.3335, 0.5647], ["C", 0.1667, 0.5, 0.5502], ["C", 0.3333, 0.8333, 0.5502], ["C", 0.1667, 1.0, 0.5502], ["C", 0.3333, 0.3333, 0.5502], ["C", 0.5, 0.6667, 0.5502], ["C", 0.5, 0.1667, 0.5502], ["C", 0.6667, 0.5, 0.5502], ["C", 0.8333, 0.8333, 0.5502], ["C", 0.6667, 1.0, 0.5502], ["C", 0.8333, 0.3333, 0.5502], ["C", 0.0, 0.6667, 0.5502], ["C", 0.0, 0.1667, 0.5502], ["Si", 0.1667, 0.5, 0.5073], ["Si", 0.3333, 0.8333, 0.5073], ["Si", 0.1667, 1.0, 0.5073], ["Si", 0.3333, 0.3333, 0.5073], ["Si", 0.5, 0.6667, 0.5073], ["Si", 0.5, 0.1667, 0.5073], ["Si", 0.6667, 0.5, 0.5073], ["Si", 0.8333, 0.8333, 0.5073], ["Si", 0.6667, 1.0, 0.5073], ["Si", 0.8333, 0.3333, 0.5073], ["Si", 0.0, 0.6667, 0.5073], ["Si", 0.0, 0.1667, 0.5073], ["C", 0.1667, 0.6667, 0.493], ["C", 0.3333, 0.0, 0.493], ["C", 0.1667, 0.1667, 0.493], ["C", 0.3333, 0.5, 0.493], ["C", 0.5, 0.8333, 0.493], ["C", 0.5, 0.3333, 0.493], ["C", 0.6667, 0.6667, 0.493], ["C", 0.8333, 0.0, 0.493], ["C", 0.6667, 0.1667, 0.493], ["C", 0.8333, 0.5, 0.493], ["C", 0.0, 0.8333, 0.493], ["C", 0.0, 0.3333, 0.493], ["Si", 0.1667, 0.6667, 0.4502], ["Si", 0.3333, 0.0, 0.4502], ["Si", 0.1667, 0.1667, 0.4502], ["Si", 0.3333, 0.5, 0.4502], ["Si", 0.5, 0.8333, 0.4502], ["Si", 0.5, 0.3333, 0.4502], ["Si", 0.6667, 0.6667, 0.4502], ["Si", 0.8333, 0.0, 0.4502], ["Si", 0.6667, 0.1667, 0.4502], ["Si", 0.8333, 0.5, 0.4502], ["Si", 0.0, 0.8333, 0.4502], ["Si", 0.0, 0.3333, 0.4502], ["C", 1.0, 0.5, 0.436], ["C", 0.1667, 0.8333, 0.436], ["C", 0.0, 0.0, 0.436], ["C", 0.1667, 0.3333, 0.436], ["C", 0.3333, 0.6667, 0.436], ["C", 0.3333, 0.1667, 0.436], ["C", 0.5, 0.5, 0.436], ["C", 0.6667, 0.8333, 0.436], ["C", 0.5, 1.0, 0.436], ["C", 0.6667, 0.3333, 0.436], ["C", 0.8333, 0.6667, 0.436], ["C", 0.8333, 0.1667, 0.436], ["Si", 1.0, 0.5, 0.3931], ["Si", 0.1667, 0.8333, 0.3931], ["Si", 0.0, 0.0, 0.3931], ["Si", 0.1667, 0.3333, 0.3931], ["Si", 0.3333, 0.6667, 0.3931], ["Si", 0.3333, 0.1667, 0.3931], ["Si", 0.5, 0.5, 0.3931], ["Si", 0.6667, 0.8333, 0.3931], ["Si", 0.5, 1.0, 0.3931], ["Si", 0.6667, 0.3333, 0.3931], ["Si", 0.8333, 0.6667, 0.3931], ["Si", 0.8333, 0.1667, 0.3931], ["C", 0.1667, 0.6667, 0.3788], ["C", 0.3333, 0.0, 0.3788], ["C", 0.1667, 0.1667, 0.3788], ["C", 0.3333, 0.5, 0.3788], ["C", 0.5, 0.8333, 0.3788], ["C", 0.5, 0.3333, 0.3788], ["C", 0.6667, 0.6667, 0.3788], ["C", 0.8333, 0.0, 0.3788], ["C", 0.6667, 0.1667, 0.3788], ["C", 0.8333, 0.5, 0.3788], ["C", 0.0, 0.8333, 0.3788], ["C", 0.0, 0.3333, 0.3788], ["H", 0.1667, 0.6667, 0.3545], ["H", 0.3333, 0.0, 0.3545], ["H", 0.1667, 0.1667, 0.3545], ["H", 0.3333, 0.5, 0.3545], ["H", 0.5, 0.8333, 0.3545], ["H", 0.5, 0.3333, 0.3545], ["H", 0.6667, 0.6667, 0.3545], ["H", 0.8333, 0.0, 0.3545], ["H", 0.6667, 0.1667, 0.3545], ["H", 0.8333, 0.5, 0.3545], ["H", 0.0, 0.8333, 0.3545], ["H", 0.0, 0.3333, 0.3545], ["Si", 0.0035, 0.4983, 0.9993], ["Si", 0.1657, 0.8264, 0.0018], ["Si", 0.9942, 0.9923, 0.0016], ["Si", 0.1643, 0.3311, 0.0005], ["Si", 0.3342, 0.6676, 0.9995], ["Si", 0.3269, 0.1575, 0.9975], ["Si", 0.4956, 0.4981, 0.998], ["Si", 0.6664, 0.832, 0.0013], ["Si", 0.5006, 0.9974, 0.0001], ["Si", 0.6662, 0.331, 0.9989], ["Si", 0.834, 0.6651, 0.0003], ["Si", 0.8347, 0.1642, 0.9989], ["C", 0.1663, 0.6628, 0.015], ["C", 0.3321, 0.9967, 0.0137], ["C", 0.1642, 0.1625, 0.0131], ["C", 0.3317, 0.4981, 0.0137], ["C", 0.5006, 0.8327, 0.0147], ["C", 0.4955, 0.329, 0.0122], ["C", 0.665, 0.663, 0.0137], ["C", 0.832, 0.9976, 0.0151], ["C", 0.6674, 0.1654, 0.0136], ["C", 0.8345, 0.4978, 0.0132], ["C", 0.9999, 0.8295, 0.015], ["C", 0.9995, 0.3315, 0.0142], ["Si", 0.1665, 0.6655, 0.0573], ["Si", 0.3334, 0.0001, 0.0569], ["Si", 0.1668, 0.1661, 0.0567], ["Si", 0.3332, 0.4998, 0.0567], ["Si", 0.5001, 0.8334, 0.0572], ["Si", 0.4985, 0.3322, 0.0561], ["Si", 0.6658, 0.6654, 0.0568], ["Si", 0.8329, 0.9999, 0.0574], ["Si", 0.6671, 0.1666, 0.0566], ["Si", 0.8337, 0.4993, 0.0566], ["Si", 0.9996, 0.8322, 0.0575], ["Si", 0.9998, 0.3332, 0.0569], ["C", 0.1667, 0.5, 0.0713], ["C", 0.3333, 0.8333, 0.0713], ["C", 0.1667, 1.0, 0.0713], ["C", 0.3333, 0.3333, 0.0713], ["C", 0.5, 0.6667, 0.0713], ["C", 0.5, 0.1667, 0.0713], ["C", 0.6667, 0.5, 0.0713], ["C", 0.8333, 0.8333, 0.0713], ["C", 0.6667, 1.0, 0.0713], ["C", 0.8333, 0.3333, 0.0713], ["C", 0.0, 0.6667, 0.0713], ["C", 0.0, 0.1667, 0.0713], ["Si", 0.1667, 0.5, 0.1142], ["Si", 0.3333, 0.8333, 0.1142], ["Si", 0.1667, 1.0, 0.1142], ["Si", 0.3333, 0.3333, 0.1142], ["Si", 0.5, 0.6667, 0.1142], ["Si", 0.5, 0.1667, 0.1142], ["Si", 0.6667, 0.5, 0.1142], ["Si", 0.8333, 0.8333, 0.1142], ["Si", 0.6667, 1.0, 0.1142], ["Si", 0.8333, 0.3333, 0.1142], ["Si", 0.0, 0.6667, 0.1142], ["Si", 0.0, 0.1667, 0.1142], ["C", 0.1667, 0.6667, 0.1285], ["C", 0.3333, 0.0, 0.1285], ["C", 0.1667, 0.1667, 0.1285], ["C", 0.3333, 0.5, 0.1285], ["C", 0.5, 0.8333, 0.1285], ["C", 0.5, 0.3333, 0.1285], ["C", 0.6667, 0.6667, 0.1285], ["C", 0.8333, 0.0, 0.1285], ["C", 0.6667, 0.1667, 0.1285], ["C", 0.8333, 0.5, 0.1285], ["C", 0.0, 0.8333, 0.1285], ["C", 0.0, 0.3333, 0.1285], ["Si", 0.1667, 0.6667, 0.1713], ["Si", 0.3333, 0.0, 0.1713], ["Si", 0.1667, 0.1667, 0.1713], ["Si", 0.3333, 0.5, 0.1713], ["Si", 0.5, 0.8333, 0.1713], ["Si", 0.5, 0.3333, 0.1713], ["Si", 0.6667, 0.6667, 0.1713], ["Si", 0.8333, 0.0, 0.1713], ["Si", 0.6667, 0.1667, 0.1713], ["Si", 0.8333, 0.5, 0.1713], ["Si", 0.0, 0.8333, 0.1713], ["Si", 0.0, 0.3333, 0.1713], ["C", 1.0, 0.5, 0.1855], ["C", 0.1667, 0.8333, 0.1855], ["C", 0.0, 0.0, 0.1855], ["C", 0.1667, 0.3333, 0.1855], ["C", 0.3333, 0.6667, 0.1855], ["C", 0.3333, 0.1667, 0.1855], ["C", 0.5, 0.5, 0.1855], ["C", 0.6667, 0.8333, 0.1855], ["C", 0.5, 1.0, 0.1855], ["C", 0.6667, 0.3333, 0.1855], ["C", 0.8333, 0.6667, 0.1855], ["C", 0.8333, 0.1667, 0.1855], ["Si", 1.0, 0.5, 0.2284], ["Si", 0.1667, 0.8333, 0.2284], ["Si", 0.0, 0.0, 0.2284], ["Si", 0.1667, 0.3333, 0.2284], ["Si", 0.3333, 0.6667, 0.2284], ["Si", 0.3333, 0.1667, 0.2284], ["Si", 0.5, 0.5, 0.2284], ["Si", 0.6667, 0.8333, 0.2284], ["Si", 0.5, 1.0, 0.2284], ["Si", 0.6667, 0.3333, 0.2284], ["Si", 0.8333, 0.6667, 0.2284], ["Si", 0.8333, 0.1667, 0.2284], ["C", 0.1667, 0.6667, 0.2427], ["C", 0.3333, 0.0, 0.2427], ["C", 0.1667, 0.1667, 0.2427], ["C", 0.3333, 0.5, 0.2427], ["C", 0.5, 0.8333, 0.2427], ["C", 0.5, 0.3333, 0.2427], ["C", 0.6667, 0.6667, 0.2427], ["C", 0.8333, 0.0, 0.2427], ["C", 0.6667, 0.1667, 0.2427], ["C", 0.8333, 0.5, 0.2427], ["C", 0.0, 0.8333, 0.2427], ["C", 0.0, 0.3333, 0.2427], ["H", 0.1667, 0.6667, 0.267], ["H", 0.3333, 0.0, 0.267], ["H", 0.1667, 0.1667, 0.267], ["H", 0.3333, 0.5, 0.267], ["H", 0.5, 0.8333, 0.267], ["H", 0.5, 0.3333, 0.267], ["H", 0.6667, 0.6667, 0.267], ["H", 0.8333, 0.0, 0.267], ["H", 0.6667, 0.1667, 0.267], ["H", 0.8333, 0.5, 0.267], ["H", 0.0, 0.8333, 0.267], ["H", 0.0, 0.3333, 0.267], ["O", 0.9934, 0.9994, 0.6603], ["O", 0.9624, 0.7029, 0.8328], ["N", 0.0563, 0.497, 0.9013], ["Zr", 0.8067, 0.0084, 0.6887], ["O", 0.3255, 0.1156, 0.7852], ["O", 0.5786, 0.655, 0.7531], ["Hf", 0.9293, 0.3165, 0.8194], ["O", 0.0602, 0.5128, 0.842], ["O", 0.5709, 0.8377, 0.8457], ["Zr", 0.5015, 0.7036, 0.9316], ["Zr", 0.6666, 0.0367, 0.8741], ["Zr", 0.5024, 0.8242, 0.7386], ["O", 0.9893, 0.9705, 0.7796], ["O", 0.023, 0.5002, 0.9615], ["Zr", 0.3922, 0.3161, 0.6909], ["O", 0.7552, 0.3082, 0.7829], ["O", 0.1518, 0.0051, 0.7267], ["O", 0.0131, 0.6825, 0.708], ["O", 0.6236, 0.4894, 0.7089], ["Hf", 0.7736, 0.1663, 0.7518], ["O", 0.4825, 0.7002, 0.7042], ["O", 0.6752, 0.8375, 0.6581], ["N", 0.6586, 0.3335, 0.9597], ["O", 0.4912, 0.3265, 0.91], ["N", 0.4766, 0.2057, 0.7183], ["Zr", 0.6856, 0.519, 0.9355], ["Zr", 0.6675, 0.4023, 0.7453], ["N", 0.179, 0.3149, 0.8992], ["Hf", 0.9807, 0.6045, 0.8752], ["O", 0.6232, 0.6272, 0.9054], ["N", 0.4148, 0.7349, 0.784], ["N", 0.6531, 0.0213, 0.7142], ["O", 0.007, 0.0105, 0.9099], ["O", 0.4951, 0.4966, 0.659], ["O", 0.1033, 0.2995, 0.8388], ["N", 0.7417, 0.7385, 0.8093], ["Zr", 0.6569, 0.7275, 0.8639], ["Zr", 0.0014, 0.3239, 0.9309], ["Hf", 0.2078, 0.6919, 0.6899], ["Hf", 0.9615, 0.8855, 0.8231], ["N", 0.6497, 0.8841, 0.904], ["N", 0.1031, 0.7808, 0.9036], ["N", 0.0147, 0.5023, 0.6622], ["O", 0.4995, 0.0062, 0.9628], ["N", 0.8362, 0.1798, 0.6627], ["N", 0.3438, 0.6579, 0.8995], ["O", 0.6708, 0.8376, 0.9639], ["Zr", 0.7913, 0.7925, 0.7612], ["O", 0.7117, 0.9447, 0.7686], ["O", 0.3264, 0.8487, 0.7234], ["Hf", 0.1862, 0.6678, 0.9311], ["O", 0.9474, 0.1669, 0.7219], ["O", 0.1579, 0.5189, 0.7142], ["O", 0.6738, 0.3394, 0.6589], ["Zr", 0.0169, 0.8639, 0.692], ["O", 0.3247, 0.6785, 0.6571], ["Hf", 0.8536, 0.511, 0.6846], ["Zr", 0.1093, 0.179, 0.7541], ["O", 0.1642, 0.3273, 0.9624], ["O", 0.6491, 0.5333, 0.8509], ["O", 0.443, 0.2457, 0.8408], ["Zr", 0.2163, 0.4955, 0.8711], ["N", 0.8267, 0.6702, 0.6626], ["O", 0.8343, 0.6656, 0.9627], ["O", 0.8133, 0.6046, 0.7643], ["Zr", 0.6079, 0.3408, 0.8706], ["O", 0.8614, 0.8966, 0.8608], ["N", 0.3104, 0.1382, 0.9553], ["N", 0.8665, 0.1597, 0.8996], ["N", 0.7875, 0.3368, 0.7191], ["O", 0.5008, 0.0144, 0.6579], ["Zr", 0.4348, 0.5566, 0.7883], ["O", 0.161, 0.8339, 0.6601], ["N", 0.5337, 0.047, 0.7694], ["O", 0.5674, 0.399, 0.7884], ["Hf", 0.8242, 0.9933, 0.9342], ["N", 0.4902, 0.5023, 0.9579], ["Zr", 0.3192, 0.3257, 0.9338], ["Hf", 0.532, 0.1879, 0.8029], ["O", 0.1265, 0.0702, 0.8403], ["O", 0.2259, 0.292, 0.715], ["Hf", 0.5141, 0.1621, 0.9372], ["O", 0.8287, 0.1246, 0.8391], ["Hf", 0.3444, 0.0317, 0.7446], ["Zr", 0.1108, 0.9308, 0.9342], ["O", 0.9587, 0.2365, 0.7787], ["O", 0.7643, 0.3693, 0.8382], ["Hf", 0.6415, 0.6697, 0.6885], ["O", 0.978, 0.9682, 0.9645], ["N", 0.2631, 0.3432, 0.7797], ["O", 0.7889, 0.4961, 0.8971], ["O", 0.5482, 0.0577, 0.8328], ["Hf", 0.6167, 0.1618, 0.6886], ["Zr", 0.7607, 0.5527, 0.8113], ["Zr", 0.0089, 0.1332, 0.8725], ["O", 0.3826, 0.4928, 0.8338], ["Hf", 0.5694, 0.9141, 0.8039], ["O", 0.5831, 0.152, 0.8944], ["Zr", 0.2767, 0.2676, 0.822], ["Zr", 0.0548, 0.3441, 0.6901], ["N", 0.8241, 0.8356, 0.7128], ["O", 0.3359, 0.1748, 0.6584], ["N", 0.8491, 0.1628, 0.9605], ["O", 0.1798, 0.3365, 0.6578], ["O", 0.1588, 0.8144, 0.9643], ["N", 0.3402, 0.6807, 0.9614]]}, "definitions": "The barrier for holes is the channel's valence edge less the insulator's, and that for electrons is the insulator's conduction edge less the channel's. By our own rule, the glass's valence edge passes over one filled level for every 20 anions, which in oxides usually puts it 0.2 to 0.7 eV under the highest, and with nitrogen can put it further. Its conduction edge passes over up to as many empty levels that are spread over fewer than ten atoms.", "run_times": ["r²SCAN and HSE06 on the channel's crystal (8 atoms): 8 s on 16 vCPUs (Intel Xeon).", "melt, quench and vibrations of the glass with PET-MAD, 6 runs (104 atoms): 1,977 to 2,547 s each on 4 vCPUs (AMD EPYC).", "r²SCAN relaxation of the glass in the DFT code, 6 runs (104 atoms): 116 to 1,051 s each on 16 vCPUs (AMD EPYC, Intel Xeon).", "levels of the glass in the DFT code, once with HSE06 and twice with dielectric-dependent PBE0, 6 runs (104 atoms): 361 to 613 s each on 16 vCPUs (AMD EPYC, Intel Xeon).", "melt and quench of the insulator on the channel with PET-MAD, 10 runs (274 atoms): 1,309 to 3,996 s each on 16 vCPUs (AMD EPYC).", "r²SCAN relaxation of the stack in the DFT code, 10 runs (370 atoms): 213 to 628 s each on 16 vCPUs (AMD EPYC, Intel Xeon)."]}